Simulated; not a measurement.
{"material": "amorphous SiO₂/largely crystalline HfO₂ with an oxide layer of 50% Al and 50% Ho, at 10.9×10¹⁴ cations/cm²", "family": "thinner and thicker dipole layers between amorphous silica and largely crystalline hafnia", "design": {"dopant": "Al", "codopant": "Ho", "share": 50, "cations": 12}, "added_cations_1e14_per_cm2": {"Al": 5.44, "Ho": 5.44}, "method": "Learned potentials made this structure. NEP89 quenched the two films, and PET-MAD relaxed them, and then, with every mass set to 25 u, melted the middle of the stack at 5000 K, held it at 3200 K for 4.5 ps, cooled it to 1400 K in 9 ps and then to 100 K, and relaxed it. r²SCAN in our DFT code at 500 eV (PAW, Γ point, dipole correction) then relaxed it for up to 12 steps, towards 0.12 eV/Å. Atoms tagged 0 stayed where the potentials put them, and those tagged 2 moved as one body. The undoped stacks' and crystalline oxides' values were calculated beforehand in our DFT code, with the same PAW files. A threshold shift is the vacuum step of a blank, which is the same stack with a layer of HfO₂, less this stack's. The learned potential is poor for open 4f shells, so it melted Y in place of Ho, and only the DFT relaxation tells the two apart. There Ho is trivalent, with its 4f electrons held in the core, so their levels are left out of the gap. The blank's layer has as many cations as this one. What HSE06 adds to the blank is taken from a blank with eight. No cell was tested for whether bonds still join the silica to the hafnia.", "check_against_measurements": "At this dose the method failed its check. With La, Al and Y, mean shifts from the blank were 0.37 V off, where predicting no shift gives 0.29, though the three came out in the measured order. From the stack with no layer, which wasn't the check's zero, they were 0.20 V off. The measured values were interpolated or scaled from other doses, and the other elements and quantities are unchecked at this one. Measured with Al alone, in other stacks: +40 mV for each 10¹⁴/cm² (Suarez-Segovia et al., IEEE Electron Device Letters), and +0.12 V for 0.56 nm of its oxide (Zheng et al., IEEE Transactions on Electron Devices, 2022). No measured shift was compared for Ho.", "limits": "There is no silicon channel, gate metal or fixed charge, and the layer was put at the interface by hand. The potentials have no explicit long-range electrostatics. PET-MAD's energies favour large dipoles more than r²SCAN's do, so it probably exaggerates differences between layers. The slab's free faces can set its gap. The melt's height is fixed by an assumed volume for each oxide, which the added thickness mostly repeats.", "note": "This is one small glass. Its step scatters from glass to glass by 0.6 to 1.2 V, depending on the layer, so only the mean of many is a prediction. A state's shares are as our DFT code divides it among the atoms, and another division would give other shares.", "caution": "Some of these results are doubtful; see the notes after them.", "zero_of_the_shifts": "The blank only adds HfO₂ to HfO₂, which should shift nothing, yet its vacuum step lies 0.41 ± 0.05 V from that of the stack with no layer, for an unknown cause. So the zero of these shifts is unsure by about that much, and those from the blank were mostly more negative than the measured ones. This layer's mean shift is negative from the blank and positive from the stack with no layer, so the calculation doesn't show which way it moves a threshold.", "threshold_shift_of_all_cells_V": {"mean": -0.282, "standard_error": 0.087, "cells": 128, "mean_from_the_stack_with_no_layer": 0.128}, "r2SCAN": {"vacuum_step_hafnia_less_silica_eV": -3.115, "slab_gap_eV": 3.216, "highest_filled_state_shares": {"O": 0.95, "Si": 0.04, "Hf": 0.0, "Al": 0.0, "Ho": 0.01}, "lowest_empty_state_shares": {"O": 0.39, "Si": 0.0, "Hf": 0.6, "Al": 0.0, "Ho": 0.0}, "threshold_shift_V": 1.459, "largest_force_left_eV_per_angstrom": 0.081, "dopants": {"Al": {"effective_coordination_number": 4.11, "oxygen_bond_angstrom": 1.779, "share_of_its_oxygens_on_Si": 0.36, "share_of_its_oxygens_on_Hf": 0.45}, "Ho": {"effective_coordination_number": 5.26, "oxygen_bond_angstrom": 2.229, "share_of_its_oxygens_on_Si": 0.54, "share_of_its_oxygens_on_Hf": 0.42}}, "Si_O_Si_bridges": 40, "oxygens_on_one_Si": 17, "O_O_bonds": 0}, "structure_from_the_learned_potentials": {"cell_angstrom": [10.5, 10.5, 30.0], "elements": "O O O O O O O O Si O Si O O O Si O Si O O Si O Si O O Si Si Si O O O Si O O O Si O Si O O O Si O O O O O O O O Si Si Si Si O Si O O O O Si O O Si O Si O Si O O O Si Si Hf O O Hf Hf O O O O Hf O O O O O Hf O Hf O O O O Hf O O Hf O Hf O Hf O O O O O O Hf O O O O Hf Hf Hf O Hf O O Hf O O O Hf O Hf O O O Hf Hf O O Hf O Hf O O O Hf O Hf O O O Al Al O Ho O O O O Al O Al Ho O Ho O O Al Ho O O O O O Ho Ho O O Al", "tags": "001010101101101100101000000111100101010101101000101000101111001110101011212122221212212111121121211212122211222212112122112122122122112111121211111111111111111111111111111111", "positions_angstrom": [[5.346, 7.885, 5.498], [6.791, 5.822, 5.899], [1.45, 5.367, 14.597], [0.037, 2.566, 6.714], [8.263, 7.284, 11.488], [3.437, 4.273, 8.133], [2.028, 7.283, 13.106], [1.665, 0.792, 5.746], [6.35, 8.497, 13.84], [6.386, 1.259, 10.272], [1.586, 2.216, 6.508], [7.513, 4.576, 10.16], [1.294, 9.698, 11.652], [2.336, 8.826, 7.245], [7.732, 0.616, 9.578], [1.86, 3.612, 9.985], [7.77, 0.373, 6.347], [4.191, 5.452, 5.875], [8.058, 2.506, 12.071], [1.474, 7.513, 7.721], [7.033, 2.336, 15.332], [8.383, 5.905, 6.168], [7.542, 0.557, 7.942], [5.347, 9.317, 7.695], [9.937, 8.491, 5.958], [5.214, 8.133, 8.809], [2.143, 9.734, 5.884], [0.922, 5.469, 11.764], [6.243, 8.801, 12.214], [4.16, 1.38, 12.024], [9.469, 1.879, 11.571], [5.153, 6.782, 7.894], [8.458, 3.424, 8.034], [2.249, 0.557, 13.694], [2.932, 2.97, 8.948], [4.346, 1.788, 14.622], [5.375, 6.476, 6.297], [4.723, 8.442, 14.331], [8.534, 5.994, 7.794], [6.544, 7.829, 9.659], [9.028, 3.075, 6.536], [5.728, 3.422, 11.69], [10.012, 4.875, 9.596], [8.937, 9.77, 6.048], [9.884, 6.66, 13.683], [9.098, 7.178, 5.422], [3.725, 9.862, 5.442], [1.899, 6.135, 6.941], [9.1, 1.411, 10.044], [8.52, 4.809, 8.904], [7.26, 8.416, 10.968], [2.922, 4.879, 6.702], [5.168, 9.394, 6.066], [10.449, 7.977, 7.413], [6.814, 0.776, 15.733], [0.84, 8.941, 5.179], [7.986, 9.73, 10.361], [10.458, 3.136, 11.562], [10.103, 0.874, 12.663], [0.572, 4.302, 10.661], [6.382, 10.398, 5.633], [2.355, 1.893, 7.895], [3.321, 1.798, 13.369], [4.2, 2.368, 9.679], [5.145, 2.063, 10.929], [8.192, 1.866, 5.839], [0.85, 10.355, 13.017], [2.261, 3.598, 5.91], [1.54, 7.198, 9.269], [8.988, 4.465, 5.684], [0.909, 6.107, 13.256], [7.307, 3.87, 11.612], [3.964, 2.429, 24.396], [6.951, 2.566, 18.993], [2.675, 4.182, 24.766], [8.366, 6.144, 17.372], [1.299, 4.181, 23.296], [0.177, 9.432, 22.999], [7.956, 5.924, 22.805], [7.951, 9.426, 22.804], [4.333, 2.571, 18.764], [3.961, 9.429, 24.396], [7.041, 5.65, 19.092], [5.43, 5.93, 22.998], [5.115, 7.679, 24.817], [9.905, 9.066, 19.393], [2.703, 9.43, 22.813], [2.955, 2.442, 20.739], [7.163, 4.802, 16.489], [5.709, 0.679, 19.162], [2.86, 0.686, 17.045], [7.921, 7.678, 24.757], [5.734, 0.635, 16.994], [6.805, 4.126, 21.147], [1.298, 7.682, 23.297], [4.143, 4.135, 20.898], [2.67, 0.68, 24.767], [2.954, 5.951, 20.676], [9.519, 6.365, 19.098], [3.967, 5.929, 24.394], [9.439, 0.63, 20.982], [6.55, 4.181, 23.291], [4.838, 9.332, 19.091], [10.362, 7.682, 24.821], [5.117, 4.18, 24.818], [2.673, 7.682, 24.769], [4.147, 7.63, 20.834], [9.332, 4.145, 20.686], [9.21, 9.429, 24.388], [2.707, 5.933, 22.812], [0.179, 2.432, 23.0], [5.426, 9.432, 23.001], [1.643, 4.133, 21.1], [9.211, 2.43, 24.389], [5.693, 7.517, 19.292], [0.381, 0.588, 19.5], [5.113, 0.681, 24.82], [5.57, 4.162, 19.498], [7.92, 0.682, 24.753], [10.36, 0.68, 24.817], [3.166, 9.412, 20.693], [1.505, 6.197, 19.325], [7.922, 4.183, 24.766], [6.862, 7.729, 20.935], [6.543, 0.681, 23.288], [7.953, 2.438, 22.805], [8.355, 9.385, 20.798], [0.182, 5.932, 23.004], [10.364, 4.179, 24.819], [6.808, 0.755, 21.084], [1.296, 0.681, 23.295], [9.211, 5.928, 24.391], [9.624, 4.501, 17.291], [9.588, 2.142, 18.96], [6.545, 7.681, 23.287], [1.595, 7.814, 21.177], [8.816, 9.38, 17.55], [9.39, 7.563, 21.247], [1.739, 2.265, 19.055], [2.705, 2.427, 22.814], [8.292, 5.865, 20.746], [5.427, 2.432, 23.0], [8.264, 2.354, 20.656], [1.633, 0.703, 21.156], [9.38, 7.775, 16.341], [1.975, 9.59, 19.111], [9.648, 8.237, 14.608], [1.86, 9.773, 17.343], [2.559, 3.2, 13.436], [6.125, 4.431, 14.616], [2.635, 8.645, 16.288], [7.555, 10.12, 19.02], [4.113, 5.038, 15.04], [8.068, 8.467, 13.965], [0.249, 7.465, 19.994], [2.314, 3.511, 16.603], [2.61, 4.059, 14.974], [8.308, 2.833, 17.126], [7.631, 4.869, 12.849], [4.096, 10.298, 15.437], [0.329, 9.403, 14.231], [6.344, 10.146, 14.679], [8.073, 6.62, 13.061], [0.391, 4.262, 19.066], [6.518, 6.746, 14.038], [4.078, 8.442, 9.862], [8.273, 0.44, 16.42], [4.168, 0.748, 20.621], [0.181, 10.359, 17.452], [2.359, 8.038, 10.956], [3.216, 7.049, 14.934], [7.234, 7.872, 17.836], [4.48, 5.871, 19.049], [2.904, 2.303, 17.638]]}, "structure_after_r2SCAN": {"cell_angstrom": [10.5, 10.5, 30.0], "elements": "O O O O O O O O Si O Si O O O Si O Si O O Si O Si O O Si Si Si O O O Si O O O Si O Si O O O Si O O O O O O O O Si Si Si Si O Si O O O O Si O O Si O Si O Si O O O Si Si Hf O O Hf Hf O O O O Hf O O O O O Hf O Hf O O O O Hf O O Hf O Hf O Hf O O O O O O Hf O O O O Hf Hf Hf O Hf O O Hf O O O Hf O Hf O O O Hf Hf O O Hf O Hf O O O Hf O Hf O O O Al Al O Ho O O O O Al O Al Ho O Ho O O Al Ho O O O O O Ho Ho O O Al", "tags": "001010101101101100101000000111100101010101101000101000101111001110101011212122221212212111121121211212122211222212112122112122122122112111121211111111111111111111111111111111", "positions_angstrom": [[5.346, 7.885, 5.498], [6.791, 5.822, 5.899], [1.523, 5.442, 14.474], [0.037, 2.566, 6.714], [8.361, 7.28, 11.381], [3.437, 4.273, 8.133], [2.098, 7.348, 12.988], [1.665, 0.792, 5.746], [6.485, 8.513, 13.726], [6.425, 1.279, 10.24], [1.586, 2.216, 6.508], [7.517, 4.543, 10.154], [1.403, 9.857, 11.541], [2.336, 8.826, 7.245], [7.774, 0.631, 9.552], [1.823, 3.54, 9.976], [7.77, 0.373, 6.347], [4.191, 5.452, 5.875], [8.05, 2.436, 12.064], [1.474, 7.513, 7.721], [7.133, 2.445, 15.047], [8.383, 5.905, 6.168], [7.542, 0.557, 7.942], [5.347, 9.317, 7.695], [9.937, 8.491, 5.958], [5.214, 8.133, 8.809], [2.143, 9.734, 5.884], [1.018, 5.492, 11.666], [6.306, 8.73, 12.111], [4.244, 1.347, 12.019], [9.492, 1.907, 11.541], [5.153, 6.782, 7.894], [8.458, 3.424, 8.034], [2.334, 0.629, 13.656], [2.932, 2.97, 8.948], [4.376, 1.963, 14.569], [5.375, 6.476, 6.297], [4.915, 8.421, 14.324], [8.534, 5.994, 7.794], [6.597, 7.837, 9.58], [9.028, 3.075, 6.536], [5.752, 3.418, 11.704], [10.018, 4.901, 9.568], [8.937, 9.77, 6.048], [9.964, 6.69, 13.528], [9.098, 7.178, 5.422], [3.725, 9.862, 5.442], [1.899, 6.135, 6.941], [9.143, 1.435, 10.019], [8.52, 4.809, 8.904], [7.338, 8.404, 10.868], [2.922, 4.879, 6.702], [5.168, 9.394, 6.066], [10.449, 7.977, 7.413], [6.954, 0.877, 15.415], [0.84, 8.941, 5.179], [8.049, 9.752, 10.34], [10.377, 3.241, 11.572], [10.186, 0.949, 12.64], [0.576, 4.315, 10.613], [6.382, 10.398, 5.633], [2.355, 1.893, 7.895], [3.375, 1.881, 13.294], [4.201, 2.398, 9.706], [5.185, 2.062, 10.906], [8.192, 1.866, 5.839], [0.958, 10.451, 12.931], [2.261, 3.598, 5.91], [1.542, 7.193, 9.268], [8.988, 4.465, 5.684], [0.996, 6.151, 13.125], [7.341, 3.815, 11.586], [4.234, 2.562, 24.013], [7.165, 2.678, 18.625], [2.945, 4.316, 24.383], [8.496, 6.236, 17.051], [1.569, 4.314, 22.913], [0.446, 9.565, 22.617], [8.226, 6.058, 22.423], [8.221, 9.559, 22.422], [4.535, 2.713, 18.391], [4.231, 9.562, 24.014], [7.249, 5.82, 18.78], [5.7, 6.063, 22.615], [5.385, 7.812, 24.434], [10.112, 9.169, 19.014], [2.973, 9.563, 22.431], [3.189, 2.593, 20.368], [7.217, 4.822, 16.336], [5.923, 0.803, 18.831], [3.04, 0.78, 16.788], [8.191, 7.811, 24.375], [5.906, 0.713, 16.701], [7.057, 4.247, 20.76], [1.568, 7.815, 22.915], [4.4, 4.276, 20.508], [2.94, 0.813, 24.385], [3.173, 6.077, 20.27], [9.726, 6.489, 18.71], [4.236, 6.062, 24.011], [9.663, 0.761, 20.61], [6.82, 4.314, 22.908], [5.027, 9.465, 18.763], [10.631, 7.815, 24.438], [5.387, 4.313, 24.436], [2.943, 7.816, 24.386], [4.37, 7.751, 20.478], [9.594, 4.269, 20.257], [9.479, 9.562, 24.006], [2.976, 6.066, 22.43], [0.449, 2.565, 22.617], [5.695, 9.565, 22.618], [1.894, 4.281, 20.714], [9.481, 2.564, 24.007], [5.906, 7.655, 18.951], [0.591, 0.744, 19.147], [5.382, 0.814, 24.438], [5.803, 4.301, 19.092], [8.189, 0.815, 24.371], [10.63, 0.814, 24.435], [3.394, 9.545, 20.306], [1.715, 6.314, 18.919], [8.192, 4.316, 24.384], [7.103, 7.877, 20.578], [6.812, 0.814, 22.906], [8.223, 2.572, 22.423], [8.603, 9.489, 20.427], [0.452, 6.066, 22.622], [10.634, 4.312, 24.437], [7.044, 0.898, 20.723], [1.566, 0.814, 22.913], [9.481, 6.062, 24.009], [9.756, 4.613, 16.908], [9.794, 2.278, 18.572], [6.815, 7.814, 22.905], [1.83, 7.916, 20.79], [8.997, 9.495, 17.201], [9.652, 7.673, 20.881], [1.938, 2.385, 18.74], [2.974, 2.56, 22.431], [8.555, 5.979, 20.374], [5.697, 2.565, 22.618], [8.498, 2.498, 20.264], [1.87, 0.832, 20.8], [9.591, 7.836, 16.116], [2.141, 9.708, 18.777], [9.766, 8.28, 14.391], [1.992, 9.901, 17.018], [2.58, 3.264, 13.28], [6.172, 4.468, 14.465], [2.79, 8.745, 16.045], [7.754, 10.212, 18.677], [4.183, 5.112, 14.882], [8.165, 8.563, 13.884], [0.48, 7.583, 19.592], [2.336, 3.654, 16.442], [2.686, 4.144, 14.8], [8.48, 2.924, 16.766], [7.729, 4.829, 12.79], [4.264, 10.365, 15.22], [0.454, 9.446, 14.102], [6.427, 10.277, 14.369], [8.178, 6.564, 12.92], [0.627, 4.372, 18.578], [6.701, 6.743, 13.96], [4.128, 8.443, 9.906], [8.425, 0.556, 16.081], [4.392, 0.894, 20.268], [0.343, 10.53, 17.116], [2.356, 8.129, 10.874], [3.306, 7.115, 14.775], [7.374, 8.001, 17.459], [4.695, 6.014, 18.662], [3.093, 2.406, 17.321]]}, "notes_on_the_results": {"known_limit": "Where our DFT code holds a lanthanide's 4f shell in the core, it uses pslibrary's PAW files with an added f projector. That projector was set by agreement with VASP, so a repeat in VASP isn't wholly independent. "}, "run_times": ["melt and quench of 2 cells with the learned potential PET-MAD, 64 runs (174 atoms): 2,247 to 5,195 s each on 4 vCPUs (AMD EPYC, Intel Xeon).", "r²SCAN relaxation in our DFT code, 128 runs (174 atoms): 154 to 872 s each on 16 vCPUs (AMD EPYC, Intel Xeon).", "HSE06 single point in our DFT code, 4 runs (174 atoms): 819 to 1,365 s each on 16 vCPUs (AMD EPYC, Intel Xeon)."]}